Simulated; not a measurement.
{"formula": "Ba3Dy2P4S16", "space_group": "Pbcn", "property": "relaxed structure and ground state", "method": {"name": "revPBE", "program": "our DFT code", "in_general": "The crystal is relaxed with density functional theory in our DFT code, a plane-wave PAW code, using revPBE, a GGA functional, with spin. DFT starts from a learned potential's guess (PET-MAD or PET-OMat) where that lies near the starting structure, and from the starting structure too where the guess goes far. A few collinear magnetic orders are tried wherever a moment survives, and the relaxation keeps the starting symmetry unless such an order lowers it. All this is at 0 K, for perfectly ordered crystals, without zero-point energy, spin–orbit coupling, a Hubbard U or long-range dispersion forces.", "caveats": ["Holding 4f in the core can leave false steps in formation energy against La and Lu, which keep it in the valence. We haven't measured them in revPBE. A frozen 4f shell overstates the lanthanides' contraction. In our r²SCAN tests against measured cells, insulators' volumes were typically 2% too large with Pr or Nd and 1 to 2% too small with Dy to Tm, against 0.5% too large with Y, La or Lu.", "Our PAW files hold the 4f electrons of Dy in the core, as those of a trivalent ion, so its 4f moments and levels are left out unless a method treats that shell by name."]}, "notes": ["Dy is calculated as trivalent, with its 4f electrons held in the core, so their moment and levels are left out. Its PAW file is pslibrary's, regenerated by Quantum ESPRESSO 7.5's atomic code with an added f projector that was set by agreement with VASP.", "Holding 4f in the core can leave false steps in formation energy against La and Lu, which keep it in the valence. We haven't measured them in revPBE. A frozen 4f shell overstates the lanthanides' contraction. In our r²SCAN tests against measured cells, insulators' volumes were typically 2% too large with Pr or Nd and 1 to 2% too small with Dy to Tm, against 0.5% too large with Y, La or Lu."], "values": {"volume_Å3_per_atom": 27.3, "density_g_per_cm3": 3.34, "formation_energy_eV_per_atom": -1.137, "band_gap_eV": 2.49, "least_direct_gap_eV": 2.49, "magnetic_order_without_4f_moments": "none"}, "structure": {"cell": {"a": 19.82, "b": 10.606, "c": 12.99}, "sites": [["Ba", "4c", 0, 0.1093, 0.25], ["Ba", "8d", 0.2257, 0.2059, 0.5931], ["Dy", "8d", 0.0722, 0.3748, 0.8864], ["P", "8d", 0.1011, 0.4954, 0.1401], ["P", "8d", 0.1311, 0.0701, 0.9476], ["S", "8d", 0.0176, 0.3886, 0.0982], ["S", "8d", 0.0334, 0.1247, 0.9137], ["S", "8d", 0.0673, 0.3235, 0.6698], ["S", "8d", 0.1491, 0.0728, 0.1052], ["S", "8d", 0.1489, 0.1042, 0.388], ["S", "8d", 0.1492, 0.4361, 0.2683], ["S", "8d", 0.1643, 0.495, 0.515], ["S", "8d", 0.1888, 0.2151, 0.8823]], "relaxed_in": "revPBE", "starting_structure": "a measured one from the Crystallography Open Database", "before_relaxation": {"space_group": "Pbcn", "cell": {"a": 19.112, "b": 10.265, "c": 12.602}, "sites": [["Ba", "4c", 0, 0.1194, 0.25], ["Ba", "8d", 0.2277, 0.2107, 0.6114], ["Dy", "8d", 0.0734, 0.3718, 0.887], ["P", "8d", 0.1025, 0.495, 0.1398], ["P", "8d", 0.1312, 0.0615, 0.9513], ["S", "8d", 0.0157, 0.3867, 0.0996], ["S", "8d", 0.0315, 0.1185, 0.9146], ["S", "8d", 0.0692, 0.3189, 0.6683], ["S", "8d", 0.1469, 0.0691, 0.1131], ["S", "8d", 0.1502, 0.1175, 0.3944], ["S", "8d", 0.1525, 0.433, 0.2695], ["S", "8d", 0.1681, 0.4938, 0.514], ["S", "8d", 0.1925, 0.207, 0.8854]]}}, "measured": ["The calculation began from the structure of COD 4000670 (Klawitter et al., Chemistry of Materials, 2005, doi:10.1021/cm051860n)."], "notes_on_the_results": {"notes": ["Relaxed Ba₃Dy₂P₄S₁₆: space group Pbcn, 100 atoms in the primitive cell, 27.30 Å³ per atom, 3.34 g/cm³", "Neighbours: Ba1 has 8 S at 3.33 to 3.58 Å [distorted BaS₈ cube]. Ba2 has 9 S at 3.25 to 3.83 Å. Dy has 8 S at 2.78 to 3.08 Å. P1 and P2 have 4 S at 2.02 to 2.10 Å. S1 and S3 have 1 P at 2.07 to 2.08 Å, 2 Dy at 2.87 to 3.08 Å and 1 Ba at 3.52 to 3.58 Å. S2 and S6 have 1 P at 2.02 to 2.07 Å, 1 Dy at 2.78 to 2.95 Å and 1 Ba at 3.33 to 3.69 Å. S4 has 1 P at 2.08 Å and 3 Ba (1 at 3.33, 1 at 3.42 and 1 at 3.52 Å). S5 has 1 P at 2.03 Å and 2 Ba at 3.25 and 3.45 Å. S7 has 1 P at 2.05 Å, 1 Dy at 2.83 Å and 2 Ba at 3.28 and 3.45 Å. S8 has 1 P at 2.10 Å, 1 Dy at 2.87 Å and 2 Ba at 3.33 and 3.83 Å. The shortest Ba–P distance is 3.96 Å.", "Formation energy: −1.137 eV per atom, from bcc Ba (space group Im-3m), hcp Dy (space group P6_3/mmc), black P (space group Cmce; measured enthalpies usually start from red P or else from white P, which lies higher) and orthorhombic S₈ (space group Fddd).", "Magnetism: no moments survive from a start with parallel spins. Dy's 4f moment is left out, since its 4f electrons are held in the core.", "Band gap (revPBE): 2.49 eV, direct, at a point near k = (0, 0, 0.11). The conduction bands are as low at a point near k = (0, 0.24, 0.24), to within 0.01 eV. Here k is in the reciprocal axes of the conventional cell."]}, "run_times": {"this_calculation": ["The learned potential PET-OMat, first guess at the structure, which DFT may not use (100 atoms): 16 s on 4 vCPUs (AMD EPYC).", "Our DFT code, revPBE single point, 2 runs (100 atoms): 63 s (4 k-points, spin-polarised) and 63 s (18 k-points) on 16 vCPUs (AMD EPYC).", "Our DFT code, revPBE relaxation (100 atoms, 4 k-points, 11 steps): 9.9 min on 16 vCPUs (Intel Xeon).", "Our DFT code, revPBE single point with band energies, 3 runs (100 atoms, 4 k-points): from 5.1 min (bands at 21 k-points) to 5.8 min (bands at 25 k-points) on 16 vCPUs (Intel Xeon), summing to 16 min.", "Together these used 7.6 vCPU-hours."]}}